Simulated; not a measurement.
{"formula": "TiTa", "space_group": "P2_1/m", "property": "relaxed structure and formation energy", "method": {"name": "r²SCAN", "program": "dft", "known_error": "On alloys and other crystals with few anions or none in our tests, it missed measured formation enthalpies by 0.05 eV per atom and volumes by 1.5% on average. Its competing phases and elements may have used any of our builds. Put on one zero, their energies agreed within 0.13 meV per atom in nine of ten, but about one magnetic run in fifty ended in another state."}, "notes": ["A learned potential took the relaxation's first steps, and DFT finished it. No distortion of lower symmetry was looked for, except any that an order of spins or orbitals brings, so the crystal may be unstable against one.", "The values with spin–orbit coupling rest on a further run, with no atom moved and the spins started along c. All the others leave it out.", "The hull is built from a list of measured and predicted phases of these elements, in the same method. Most of those were relaxed by a learned potential and then loosely by DFT, which in a few left the potential's cell as it was.", "In our tests the cohesive energies of 22 transition metals missed by 0.4 eV per atom on average, and a compound carries its elements' errors in proportion.", "The states at the Fermi level are averaged over about 0.1 eV.", "A label such as Ti1 counts that element's sites, in the structure's order.", "The formation energy is relative to ω-Ti (lower in r²SCAN than its usual form) and bcc Ta."], "caution": "Some of these results are doubtful; see the notes after them.", "structure": {"cell": {"a": 5.727, "b": 4.605, "c": 8.459, "beta": 108.64}, "sites": [["Ti", "2e", 0.0295, 0.25, 0.085], ["Ti", "2e", 0.1246, 0.25, 0.7545], ["Ti", "2e", 0.5302, 0.25, 0.0881], ["Ta", "2e", 0.2896, 0.25, 0.4177], ["Ta", "2e", 0.6235, 0.25, 0.7564], ["Ta", "2e", 0.792, 0.25, 0.423]], "relaxed_in": "r²SCAN", "before_relaxation": {"source": "a calculated one from the Open Quantum Materials Database", "space_group": "P2_1/m", "cell": {"a": 5.733, "b": 4.613, "c": 8.399, "beta": 108.25}, "sites": [["Ti", "2e", 0.0259, 0.25, 0.0848], ["Ti", "2e", 0.1247, 0.25, 0.7559], ["Ti", "2e", 0.5264, 0.25, 0.0872], ["Ta", "2e", 0.2903, 0.25, 0.4173], ["Ta", "2e", 0.6238, 0.25, 0.7587], ["Ta", "2e", 0.7938, 0.25, 0.4218]]}}, "values": {"formation_energy_eV_per_atom": 0.052, "energy_above_hull_meV_per_atom": 57, "cohesive_energy_eV_per_atom": 6.27, "band_gap_eV": 0.0, "states_at_fermi_level_per_eV_per_atom": 1.1, "unenhanced_sommerfeld_coefficient_mJ_per_K2_per_mol_of_atoms": 2.6, "density_g_per_cm3": 10.78, "volume_Å3_per_atom": 17.62, "magnetic_order": "ferrimagnetic", "kind_of_order_is_decided_in_this_method": false, "net_moment_μB_per_formula_unit": 0.04, "formation_energy_with_spin_orbit_eV_per_atom": 0.048, "band_gap_with_spin_orbit_eV": 0.0, "states_at_fermi_level_with_spin_orbit_per_eV_per_atom": 1.12, "dimensions_of_bonding": 3, "is_polar": false, "nearest_neighbours_Å": {"Ti–Ti": 2.68, "Ti–Ta": 2.73}, "neighbours": {"Ti1": "7 Ti at 2.68 to 3.01 Å and 5 Ta (4 at 2.73 to 3.06 and 1 at 3.54 Å)", "Ti2": "8 Ta (5 at 2.84 to 2.87 and 3 at 3.28 to 3.29 Å) and 6 Ti at 2.95 to 3.05 Å", "Ti3": "7 Ti at 2.70 to 3.05 Å and 5 Ta (4 at 2.75 to 3.02 and 1 at 3.48 Å)", "Ta1": "5 Ti (1 at 2.73 and 4 at 3.28 to 3.48 Å) and 9 Ta (7 at 2.78 to 2.89 and 2 at 3.30 Å)", "Ta2": "8 Ti at 2.85 to 3.06 Å and 6 Ta (3 at 2.86 to 2.89 and 3 at 3.26 to 3.31 Å)", "Ta3": "5 Ti (4 at 2.75 to 2.87 and 1 at 3.54 Å) and 9 Ta (4 at 2.78 to 2.86 and 5 at 3.26 to 3.31 Å)"}, "lowest_mixture_of_other_formulas": [{"formula": "Ta", "space_group": "P-42_1m", "share_of_atoms": 0.5, "formation_energy_eV_per_atom": -0.01, "lies_below_the_elements_reference": true, "structure_is_from": "the Materials Project"}, {"formula": "Ti", "share_of_atoms": 0.5}], "energy_above_that_mixture_meV_per_atom": 57}, "notes_on_the_results": {"notes": ["Another order lies about as low in the rougher runs, and the net moment is small, so the kind of order isn't decided.", "Learned potentials relaxed some other structures of this formula and put them higher, and DFT didn't calculate them, so one may still be lower. The nearest is in space group Cmmm, and is estimated to lie about 25 meV per atom higher.", "The relaxed crystal is itself among the listed phases, one from OQMD.", "DFT often gives a metal weak moments that the real one lacks, so this one's may not be real."]}, "run_times": {"relaxation_and_ground_state": ["The learned potential PET-MAD, first guess at the structure, which DFT may not use (12 atoms): 16 s on 4 vCPUs (AMD EPYC).", "r²SCAN single point, 14 runs: from 13 s (12 atoms, 160 k-points, light settings) to 2.5 min (12 atoms, 160 k-points, spin-polarised, light settings) on 4 vCPUs, summing to 16 min.", "r²SCAN single point, 21 runs (spin-polarised): from 10 s (12 atoms, 160 k-points, light settings) to 56 s (24 atoms, 80 k-points, light settings) on 16 vCPUs, summing to 9.9 min.", "r²SCAN single point (24 atoms, 80 k-points, spin-polarised, light settings): 4 s on one H100 GPU.", "r²SCAN relaxation (12 atoms, 200 k-points, spin-polarised, 7 steps): 60 s on 16 vCPUs (AMD EPYC).", "r²SCAN relaxation (12 atoms, 420 k-points, 5 steps): 47 s on 4 vCPUs (Intel Xeon 6975P-C).", "r²SCAN single point, 7 runs (spin-polarised, light settings): from 3.3 min to 21 min (both of those: 12 atoms, 160 k-points) on 4 vCPUs, summing to 70 min.", "r²SCAN single point, 10 runs (spin-polarised, light settings): from 51 s to 3.2 min (both of those: 12 atoms, 160 k-points) on 16 vCPUs (AMD EPYC), summing to 15 min.", "r²SCAN single point with band energies (12 atoms, 420 k-points, bands at 276 k-points, spin-polarised): 50 s on 16 vCPUs (AMD EPYC).", "r²SCAN single point with density of states (12 atoms, 96 k-points, 768-point k-mesh for the density of states, spin-polarised): 30 s on 16 vCPUs (AMD EPYC).", "r²SCAN+SOC single point with density of states (12 atoms, 96 k-points, 768-point k-mesh for the density of states): 21 s on one H100 GPU.", "Together these used 13 vCPU-hours and 24 s of an H100."]}}